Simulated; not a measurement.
{"material": "amorphous SiO₂/largely crystalline HfO₂ with an oxide layer of 50% C and 50% Dy", "family": "dipole layers between amorphous silica and largely crystalline hafnia", "design": {"dopant": "Dy", "codopant": "C", "share": 50}, "added_cations_1e14_per_cm2": {"C": 3.63, "Dy": 3.63}, "method": "Learned potentials made this structure. NEP89 quenched the two films, and PET-MAD relaxed them, and then, with every mass set to 25 u, melted the middle of the stack at 5000 K, held it at 3200 K for 4.5 ps, cooled it to 1400 K in 9 ps and then to 100 K, and relaxed it. r²SCAN in our DFT code at 500 eV (PAW, Γ point, dipole correction) then relaxed it for up to 12 steps, towards 0.12 eV/Å. Atoms tagged 0 stayed where the potentials put them, and those tagged 2 moved as one body. The undoped stacks' and crystalline oxides' values were calculated beforehand in our DFT code, with the same PAW files. A threshold shift is the vacuum step of a blank, which is the same stack with a layer of HfO₂, less this stack's. The learned potential is poor for open 4f shells, so it melted Y in place of Dy, and only the DFT relaxation tells the two apart. There Dy is trivalent, with its 4f electrons held in the core, so their levels are left out of the gap. In trials with C alone, no chain of bonds joined the silica to the hafnia in 12 of 16 cells. The shift of such a cell is that of two separate faces with the oxide between them, and not of a bonded gate stack. About half of the carbon was free CO₂.", "check_against_measurements": "This method missed its check: for six elements, differences between mean shifts were 0.32 V off, where 0.25 was allowed and predicting no change gives 0.44. That supports a large change's direction, and not its size. The other quantities are unchecked. No measured shift was compared for C. Measured with Dy alone, in other stacks: about −0.25 V from a 1 nm cap, of which an unknown share reached the interface (Van Elshocht et al., Journal of Vacuum Science and Technology B 27, 209, 2009).", "limits": "There is no silicon channel, gate metal or fixed charge, and the layer was put at the interface by hand. The potentials have no explicit long-range electrostatics. PET-MAD's energies favour large dipoles more than r²SCAN's do, so it probably exaggerates differences between layers. The slab's free faces can set its gap. The melt's height is fixed by an assumed volume for each oxide, which the added thickness mostly repeats.", "note": "This is one small glass. Its step scatters from glass to glass by 0.6 to 1.2 V, depending on the layer, so only the mean of many is a prediction. A state's shares are as our DFT code divides it among the atoms, and another division would give other shares.", "caution": "Some of these results are doubtful; see the notes after them.", "zero_of_the_shifts": "The blank only adds HfO₂ to HfO₂, which should shift nothing, yet its vacuum step lies 0.26 ± 0.05 V from that of the stack with no layer, for an unknown cause. So the zero of these shifts is unsure by about that much, and those from the blank were mostly more negative than the measured ones.", "threshold_shift_of_all_cells_V": {"mean": -0.302, "standard_error": 0.087, "cells": 124, "mean_from_the_stack_with_no_layer": -0.033}, "r2SCAN": {"vacuum_step_hafnia_less_silica_eV": -1.106, "slab_gap_eV": 4.312, "highest_filled_state_shares": {"Si": 0.0, "O": 0.96, "Hf": 0.04, "Dy": 0.0, "C": 0.0}, "lowest_empty_state_shares": {"Si": 0.01, "O": 0.47, "Hf": 0.43, "Dy": 0.05, "C": 0.04}, "threshold_shift_V": -0.51, "largest_force_left_eV_per_angstrom": 0.577, "dopants": {"C": {"effective_coordination_number": 2.73, "oxygen_bond_angstrom": 1.253, "share_of_its_oxygens_on_Si": 0.0, "share_of_its_oxygens_on_Hf": 0.55}, "Dy": {"effective_coordination_number": 4.25, "oxygen_bond_angstrom": 2.213, "share_of_its_oxygens_on_Si": 0.27, "share_of_its_oxygens_on_Hf": 0.53}}, "Si_O_Si_bridges": 45, "oxygens_on_one_Si": 6, "O_O_bonds": 0}, "structure_from_the_learned_potentials": {"cell_angstrom": [10.5, 10.5, 30.0], "elements": "Si O Si O O O O O O Si O O O O Si Si O Si O Si O O O O Si O Si Si O O Si O O Si Si Si O O O Si O Si O O O Si Si Si Si O O O O O O O O O O O Si Si O O Si O O Si O O O O Hf O O O O O O O O O O O Hf Hf Hf O Hf O O O O O Hf Hf O O Hf O Hf O O O Hf O O O O Hf Hf O O Hf O O O O Hf Hf O O Hf Hf O O Hf O O Hf O O O Hf Hf O O O Hf O Hf O Hf O O Dy O O C O O Dy O O O C O Dy O C O C O Dy O O", "tags": "1110101011001010111000011000011000001001101011011110011011100010000111001111212221121112122211122121222212112221222121112112111221111221122122221111111111111111111111", "positions_angstrom": [[7.001, 8.628, 10.907], [10.33, 0.945, 10.398], [4.459, 9.579, 11.878], [9.895, 1.526, 6.348], [6.121, 2.657, 12.44], [2.95, 8.216, 5.626], [6.035, 9.114, 12.112], [3.954, 6.67, 9.05], [8.768, 2.129, 12.258], [0.65, 3.8, 14.862], [7.539, 0.433, 5.579], [5.524, 9.154, 5.55], [0.872, 7.3, 12.188], [8.316, 4.594, 7.991], [9.903, 0.959, 11.99], [4.426, 3.384, 8.873], [3.358, 2.605, 12.75], [7.23, 4.378, 9.143], [1.734, 2.627, 10.719], [0.412, 2.685, 6.89], [1.203, 8.597, 7.537], [1.874, 0.763, 8.515], [1.94, 2.366, 6.474], [7.266, 5.732, 10.013], [8.224, 5.904, 11.278], [10.326, 4.081, 6.326], [7.068, 9.426, 6.021], [8.041, 10.284, 8.62], [0.317, 2.795, 8.519], [6.081, 7.999, 9.74], [1.754, 2.636, 12.366], [9.375, 7.399, 7.571], [2.1, 6.208, 7.12], [9.219, 7.242, 5.953], [4.06, 9.236, 6.28], [2.875, 1.327, 7.325], [1.116, 3.843, 13.26], [3.12, 4.274, 8.545], [8.546, 5.795, 5.628], [7.58, 3.139, 11.834], [9.386, 10.039, 12.476], [1.636, 7.568, 6.347], [8.001, 7.512, 11.687], [5.764, 4.244, 8.52], [7.539, 3.175, 10.203], [4.659, 2.24, 11.815], [8.265, 1.59, 6.456], [4.538, 8.148, 9.255], [0.519, 6.767, 10.723], [4.536, 3.032, 10.431], [7.718, 9.905, 10.167], [0.289, 7.352, 5.421], [3.415, 0.221, 6.281], [9.774, 5.72, 10.922], [3.839, 8.917, 10.518], [9.588, 9.929, 8.284], [7.836, 4.704, 12.333], [4.567, 0.664, 11.569], [0.257, 5.296, 15.393], [7.849, 1.303, 8.035], [10.303, 8.498, 8.334], [2.657, 5.803, 8.594], [1.583, 5.991, 9.791], [7.112, 9.356, 7.653], [8.732, 4.411, 6.447], [4.313, 8.902, 7.831], [8.168, 8.371, 5.419], [0.967, 1.738, 9.555], [3.689, 9.234, 13.226], [10.483, 8.05, 9.863], [4.19, 2.051, 7.971], [7.878, 3.098, 5.954], [4.216, 9.99, 18.301], [0.934, 3.459, 20.285], [9.977, 9.068, 19.549], [8.984, 6.488, 18.636], [0.695, 4.334, 24.58], [6.774, 1.061, 15.281], [4.196, 4.335, 24.58], [0.696, 9.584, 24.58], [9.448, 1.925, 22.571], [4.788, 8.586, 19.467], [2.191, 5.109, 19.511], [7.696, 9.583, 24.58], [7.956, 10.137, 19.168], [3.612, 2.952, 16.629], [5.869, 7.318, 20.463], [4.198, 9.583, 24.58], [4.338, 4.731, 19.393], [5.947, 9.901, 22.76], [5.945, 1.928, 22.571], [9.448, 9.9, 22.76], [6.076, 0.535, 18.89], [7.669, 6.07, 20.887], [9.564, 6.367, 16.566], [2.446, 8.433, 24.151], [4.193, 7.143, 24.518], [0.391, 7.671, 17.187], [9.447, 3.184, 24.153], [0.43, 5.645, 20.756], [4.197, 5.768, 23.05], [7.699, 4.334, 24.581], [7.699, 7.142, 24.521], [4.198, 1.894, 24.527], [9.268, 7.363, 20.407], [2.446, 4.652, 22.762], [2.319, 10.232, 19.316], [7.598, 8.574, 20.438], [9.448, 4.648, 22.758], [5.947, 3.183, 24.154], [9.448, 8.432, 24.151], [7.741, 1.015, 20.894], [0.697, 7.142, 24.524], [4.198, 0.521, 23.055], [2.441, 7.179, 22.567], [3.864, 4.612, 17.48], [0.698, 1.893, 24.526], [0.355, 0.254, 16.717], [7.643, 4.914, 18.977], [0.943, 9.339, 18.085], [2.448, 1.931, 22.572], [3.966, 3.064, 20.464], [9.542, 2.113, 20.474], [2.447, 3.185, 24.155], [0.682, 0.966, 20.927], [4.513, 1.417, 15.192], [2.527, 1.553, 20.315], [5.948, 4.651, 22.762], [5.948, 7.176, 22.568], [5.781, 1.887, 20.411], [1.936, 3.16, 15.671], [9.056, 1.34, 18.612], [8.692, 3.776, 20.148], [7.698, 0.518, 23.053], [0.696, 5.77, 23.05], [5.935, 6.057, 18.88], [6.111, 3.502, 19.241], [7.697, 1.892, 24.522], [0.698, 0.52, 23.054], [7.881, 9.231, 17.492], [7.699, 5.767, 23.051], [9.45, 7.176, 22.568], [5.947, 8.433, 24.15], [2.448, 9.904, 22.763], [0.755, 9.645, 14.826], [8.501, 2.337, 16.559], [9.202, 10.425, 15.284], [4.366, 6.009, 12.295], [5.728, 1.728, 15.555], [3.823, 5.479, 14.491], [8.646, 7.499, 15.173], [7.146, 9.251, 15.624], [4.385, 5.996, 20.955], [8.414, 4.479, 17.132], [5.837, 2.8, 16.248], [1.196, 4.747, 20.169], [9.895, 2.83, 15.148], [9.97, 8.289, 13.415], [4.232, 0.613, 20.901], [4.084, 5.743, 13.389], [3.427, 1.67, 18.122], [10.418, 10.272, 15.585], [5.101, 9.569, 16.404], [3.274, 9.897, 15.161], [2.71, 9.173, 17.098], [0.827, 1.341, 12.762]]}, "structure_after_r2SCAN": {"cell_angstrom": [10.5, 10.5, 30.0], "elements": "Si O Si O O O O O O Si O O O O Si Si O Si O Si O O O O Si O Si Si O O Si O O Si Si Si O O O Si O Si O O O Si Si Si Si O O O O O O O O O O O Si Si O O Si O O Si O O O O Hf O O O O O O O O O O O Hf Hf Hf O Hf O O O O O Hf Hf O O Hf O Hf O O O Hf O O O O Hf Hf O O Hf O O O O Hf Hf O O Hf Hf O O Hf O O Hf O O O Hf Hf O O O Hf O Hf O Hf O O Dy O O C O O Dy O O O C O Dy O C O C O Dy O O", "tags": "1110101011001010111000011000011000001001101011011110011011100010000111001111212221121112122211122121222212112221222121112112111221111221122122221111111111111111111111", "positions_angstrom": [[6.985, 8.627, 10.89], [10.402, 0.961, 10.449], [4.466, 9.655, 11.776], [9.895, 1.526, 6.348], [6.173, 2.688, 12.385], [2.95, 8.216, 5.626], [5.998, 9.122, 12.086], [3.954, 6.67, 9.05], [8.788, 2.153, 12.243], [1.143, 4.413, 14.568], [7.539, 0.433, 5.579], [5.524, 9.154, 5.55], [1.151, 7.368, 12.083], [8.316, 4.594, 7.991], [9.991, 1.058, 12.045], [4.426, 3.384, 8.873], [3.447, 2.44, 12.713], [7.234, 4.394, 9.138], [1.854, 2.648, 10.62], [0.412, 2.685, 6.89], [1.203, 8.597, 7.537], [1.874, 0.763, 8.515], [1.94, 2.366, 6.474], [7.322, 5.74, 10.003], [8.252, 5.964, 11.29], [10.326, 4.081, 6.326], [7.068, 9.426, 6.021], [8.041, 10.284, 8.62], [0.317, 2.795, 8.519], [6.067, 8.012, 9.717], [1.888, 2.78, 12.248], [9.375, 7.399, 7.571], [2.1, 6.208, 7.12], [9.219, 7.242, 5.953], [4.06, 9.236, 6.28], [2.875, 1.327, 7.325], [1.516, 4.197, 12.947], [3.12, 4.274, 8.545], [8.546, 5.795, 5.628], [7.627, 3.174, 11.796], [9.605, 10.131, 12.658], [1.636, 7.568, 6.347], [7.935, 7.532, 11.654], [5.764, 4.244, 8.52], [7.57, 3.182, 10.174], [4.752, 2.225, 11.735], [8.265, 1.59, 6.456], [4.531, 8.146, 9.241], [0.574, 6.809, 10.72], [4.546, 3.132, 10.443], [7.721, 9.914, 10.174], [0.289, 7.352, 5.421], [3.415, 0.221, 6.281], [9.822, 5.806, 11.033], [3.805, 8.924, 10.481], [9.588, 9.929, 8.284], [7.85, 4.729, 12.316], [4.746, 0.687, 11.311], [0.795, 5.965, 14.97], [7.849, 1.303, 8.035], [10.303, 8.498, 8.334], [2.657, 5.803, 8.594], [1.549, 5.975, 9.745], [7.112, 9.356, 7.653], [8.732, 4.411, 6.447], [4.313, 8.902, 7.831], [8.168, 8.371, 5.419], [0.995, 1.748, 9.544], [3.632, 9.546, 13.126], [10.487, 8.069, 9.863], [4.19, 2.051, 7.971], [7.878, 3.098, 5.954], [4.865, 10.694, 17.907], [1.508, 4.17, 19.92], [10.571, 9.729, 19.208], [9.587, 7.167, 18.344], [1.268, 5.052, 24.247], [7.41, 1.683, 14.91], [4.769, 5.053, 24.247], [1.269, 10.302, 24.248], [10.021, 2.643, 22.238], [5.392, 9.334, 19.172], [2.752, 5.837, 19.138], [8.269, 10.3, 24.247], [8.546, 10.813, 18.829], [4.237, 3.638, 16.153], [6.431, 8.016, 20.129], [4.77, 10.301, 24.247], [4.907, 5.438, 19.01], [6.52, 10.618, 22.428], [6.518, 2.645, 22.238], [10.02, 10.618, 22.427], [6.686, 1.257, 18.556], [8.232, 6.776, 20.562], [10.137, 6.943, 16.328], [3.018, 9.151, 23.818], [4.766, 7.861, 24.185], [0.992, 8.295, 16.803], [10.02, 3.901, 23.82], [1.02, 6.352, 20.422], [4.77, 6.486, 22.717], [8.271, 5.052, 24.248], [8.272, 7.86, 24.188], [4.771, 2.611, 24.194], [9.836, 8.069, 20.104], [3.019, 5.37, 22.429], [2.955, 10.967, 18.965], [8.176, 9.268, 20.101], [10.02, 5.365, 22.425], [6.52, 3.901, 23.821], [10.02, 9.15, 23.818], [8.316, 1.705, 20.569], [1.269, 7.859, 24.191], [4.771, 1.239, 22.722], [3.014, 7.897, 22.234], [4.46, 5.253, 17.102], [1.27, 2.61, 24.193], [1.042, 0.938, 16.62], [8.216, 5.618, 18.693], [1.626, 9.9, 17.821], [3.021, 2.648, 22.239], [4.495, 3.72, 19.977], [10.109, 2.816, 20.142], [3.019, 3.903, 23.822], [1.239, 1.65, 20.602], [5.172, 2.076, 14.786], [3.09, 2.226, 20.031], [6.521, 5.369, 22.429], [6.52, 7.894, 22.236], [6.365, 2.577, 20.078], [2.461, 3.855, 15.368], [9.6, 2.037, 18.299], [9.275, 4.482, 19.852], [8.271, 1.236, 22.72], [1.269, 6.488, 22.718], [6.513, 6.777, 18.529], [6.692, 4.229, 18.965], [8.27, 2.61, 24.19], [1.271, 1.238, 22.721], [8.37, 9.916, 17.165], [8.272, 6.485, 22.718], [10.023, 7.894, 22.236], [6.519, 9.151, 23.817], [3.021, 10.622, 22.43], [1.342, 10.397, 14.694], [8.967, 2.98, 16.306], [9.819, 11.212, 15.253], [4.827, 5.938, 12.058], [6.369, 2.364, 15.177], [4.789, 5.074, 14.204], [9.228, 8.083, 14.985], [7.786, 9.902, 15.225], [4.96, 6.676, 20.607], [8.995, 5.149, 16.868], [6.514, 3.418, 15.898], [1.772, 5.455, 19.812], [10.393, 3.493, 14.942], [10.864, 8.643, 13.569], [4.818, 1.338, 20.598], [4.798, 5.508, 13.122], [4.149, 2.219, 17.496], [11.035, 11.016, 15.492], [5.718, 10.262, 16.014], [3.811, 10.649, 14.926], [3.36, 9.751, 16.794], [0.85, 1.646, 12.76]]}, "notes_on_the_results": {"known_limit": "Where our DFT code holds a lanthanide's 4f shell in the core, it uses pslibrary's PAW files with an added f projector. That projector was set by agreement with VASP, so a repeat in VASP isn't wholly independent. "}, "run_times": ["melt and quench of 2 cells with the learned potential PET-MAD, 64 runs (166 atoms): 3,417 to 6,874 s each on 4 vCPUs (AMD EPYC, Intel Xeon).", "r²SCAN relaxation in our DFT code, 124 runs (166 atoms): 164 to 922 s each on 16 vCPUs (AMD EPYC, Intel Xeon).", "HSE06 single point in our DFT code, 4 runs (166 atoms): 474 to 797 s each on 16 vCPUs (AMD EPYC, Intel Xeon)."]}